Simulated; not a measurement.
{"formula": "LiTaO3", "space_group": "R3c", "property": "a dopant's or impurity's charge states, levels and formation energy", "of": {"defect": "Si on Li's site"}, "series": ["Guests on Li's site in LiTaO3 (R3c)", "Si on Li's site in different crystals"], "results": {"r²SCAN": {"method": {"name": "r²SCAN supercell at one k-point, searched from several starting structures in PBEsol, corrected for its size, and set against HSE06's band edges, with the energies of the states that are stable or nearly so from a larger supercell of 190 atoms", "program": "VASP 6.6.1 for the supercells and the alignment of the band edges, and our DFT code for the host's permittivities, gap in HSE06 and competing phases, with our own scripts for the search, the relaxations and the size correction", "known_error": "As it's run here, against 16 measured levels of s and p elements on a site (12 in Si or Ge), this method was 0.09 eV off on average, or 7% of the gap (34% at worst), where guessing mid-gap is 31% off. That passed our mark. It gave no value for 2 more. The tests of the method as it's run here weren't blind: the calculation, and our rules for which values count, were refined after results on those cases had been seen, though nothing was fitted to them. Formation energies were checked only for 8 interstitial 3d metals in Si, and were 0.43 eV (16%) from measured ones on average, and mostly too low.", "formation_energies": "They are VASP's, all lowered by 0.05 eV, which is our DFT code's difference from it on single points at a charge of +3, each with its own elements. That is because VASP's PAW files here are lighter."}, "values": {"host_band_gap_in_HSE06_eV": 5.44, "stable_charges": [3, 2], "further_charges_may_be_stable": true, "transition_levels": [{"charges": "+3/+2", "above_valence_band_eV": null, "below_conduction_band_eV": null}], "formation_energy_with_fermi_level_at_valence_band_top_eV": {"+3": -10.85, "+2": null}, "formation_energy_with_fermi_level_in_mid_gap_eV": -2.7, "growth_for_these_energies": {"favours_the_defect": "most", "chemical_potentials_from_elements_at_0_K_eV": {"Si": -0.89, "Li": -1.79}, "in_equilibrium_with": ["solid Ta₅Si₃ from the Materials Project", "solid LiTaSiO₅ from the Materials Project", "solid LiTa₃O₈ from the Materials Project"]}, "unpaired_electrons": {"+3": 0, "+2": 1}}, "bader_charges": {"method": "Bader's partition of r²SCAN's density in our DFT code, on VASP's structures and spins, in units of e. They are usually much smaller than formal charges.", "by_the_cell's_charge": {"+3": {"guest": 3.31, "atom_that_it_replaces": 0.91, "nearest_neighbours": [{"element": "O", "count": 6, "mean_charge": -1.45, "in_the_perfect_crystal": -1.32}]}}}, "second_code": {"method": "Our DFT code repeated the stable states in r²SCAN as single points on VASP's structures and spins, with its own PAW files and its own energies of the elements. It then searched each for a lower electronic state, with the spin free and the atoms held. The structures, the band edges, any change in a larger supercell and any hydrogen-like estimate are taken from the first calculation, so those aren't checked. For a localised carrier only the closed shell at its structure was repeated, since its energy is taken from that.", "formation_energy_from_the_elements_in_mid_gap": {"VASP_eV": -1.74, "dft_eV": -1.79, "difference_as_percent": -2.9}, "search_by_charge": {"+3": "It found no state more than 0.05 eV lower."}}}, "HSE06": {"method": {"name": "HSE06 supercell at one k-point, with the atoms relaxed from where r²SCAN left them after a search in PBEsol, and corrected for its size, with r²SCAN's changes of energy in a larger supercell of 190 atoms", "program": "Our DFT code, after the semilocal runs in VASP 6.6.1, with our own scripts for the search, the relaxations and the size correction", "known_error": "As it's run here, against 18 measured levels of s and p elements on a site (13 in Si or Ge), this method was 0.08 eV off on average, or 9% of the gap (36% at worst), and mostly too high, where guessing mid-gap is 32% off. That passed our mark. The tests of the method as it's run here weren't blind: the calculation, and our rules for which values count, were refined after results on those cases had been seen, though nothing was fitted to them."}, "values": {"host_band_gap_eV": 5.43, "stable_charges": null, "transition_levels": [{"charges": "+3/+2", "above_valence_band_eV": 5.01, "below_conduction_band_eV": 0.42, "doubt": "One of its states may have a widely spread carrier, so it is less sure"}, {"charges": "+2/+1", "above_valence_band_eV": null, "below_conduction_band_eV": null}, {"charges": "+1/0", "above_valence_band_eV": null, "below_conduction_band_eV": null}]}}, "DD-RSH-CAM": {"method": {"name": "DD-RSH-CAM supercell at one k-point, with the atoms relaxed from where r²SCAN left them after a search in PBEsol, and corrected for its size, with r²SCAN's changes of energy in a larger supercell of 190 atoms", "program": "Our DFT code, after the semilocal runs in VASP 6.6.1, with our own scripts for the search, the relaxations and the size correction", "known_error": "As it's run here, against 16 measured levels of s and p elements on a site (13 in Si or Ge), this method was 0.10 eV off on average, or 10% of the gap (42% at worst), and mostly too high, where guessing mid-gap is 31% off. That passed our mark. It gave no value for 2 more. The tests of the method as it's run here weren't blind: the calculation, and our rules for which values count, were refined after results on those cases had been seen, though nothing was fitted to them."}, "values": {"host_band_gap_eV": 6.54, "stable_charges": [3, 2, 1, 0], "further_charges_may_be_stable": true, "transition_levels": [{"charges": "+3/+2", "above_valence_band_eV": 5.82, "below_conduction_band_eV": 0.72}, {"charges": "+2/+1", "above_valence_band_eV": 6.34, "below_conduction_band_eV": 0.2}, {"charges": "+1/0", "above_valence_band_eV": null, "below_conduction_band_eV": null}], "capture_of_a_carrier": {"charge_before": 2, "captures": "hole", "zero_phonon_line_eV": 5.82, "relaxation_energy_eV": 0.63, "mean_phonon_energy_meV": 97, "huang_rhys_factor": 6.5, "classical_barrier_to_nonradiative_capture_eV": 10.65, "emission_peak_if_radiative_eV": 5.19, "emission_width_at_300_K_eV": 0.6}}}}, "agreement": "The functionals r²SCAN and DD-RSH-CAM agree that this defect can turn positive (a donor level), but not on its charges: in r²SCAN it is stable at a charge of +3 and +2; in DD-RSH-CAM at +3, +2, +1 and 0. A level counts here however deep it is, and needn't dope the crystal. In r²SCAN a state at a disputed charge isn't counted, so that difference may not be real. Further charges may be stable in each. The defect has no settled list of charges in HSE06. The one level that can be compared is (+3/+2): HSE06 and DD-RSH-CAM put it 92% and 89% of the way up their gaps, and differ by 3% of the gap. Levels that aren't settled in r²SCAN, HSE06 and DD-RSH-CAM are left out of this comparison, and may differ more. These results aren't independent: the hybrids start from r²SCAN's structures and spins, or from each other's, and try no other charge, and r²SCAN takes HSE06's band edges.", "formation_energy_from_the_elements_in_mid_gap": {"about": "The guest comes from its element at 0 K, and any atom that it replaces returns to its own, so no compound limits their chemical potentials. The Fermi level is in the middle of HSE06's gap, and each method has its own lowest charge there. The elements have r²SCAN's structures and magnetic orders in each method, but for weak moments and moves worth under 0.05 eV, and any change that r²SCAN found in a larger supercell is added in each. Unless it's noted otherwise, the r²SCAN and rev-vdW-DF2 values are VASP's, shifted by our DFT code's difference from it on single points in r²SCAN. The HSE06 value comes from the same code and supercells as its levels, with no dispersion forces. The rev-vdW-DF2 value comes from single points in VASP on r²SCAN's structures and spins, at each charge within 0.5 eV of the lowest in r²SCAN. HSE06's and rev-vdW-DF2's formation energies haven't been checked against measurements.", "r²SCAN": {"program": "VASP, shifted towards our DFT code", "charge": 3, "energy_eV": -1.79}, "HSE06": {"program": "our DFT code", "charge": 3, "energy_eV": -2.04, "by_charge_with_fermi_level_at_valence_band_top_eV": {"+3": -10.18, "+2": -5.17}}, "rev-vdW-DF2": {"program": "VASP, shifted towards our DFT code", "charge": 3, "energy_eV": -1.62}, "agreement": {"on_the_sign": "they agree", "spread_eV": 0.42, "spread_as_percent_of_the_mean_size": 23}}, "explaining_quantities": {"about": "These are for the first supercell, and the charges that came out stable, except those whose energy is only an estimate. Each functional relaxes from the last one's structure, and stops once it's predicted to gain under 8 meV more (16 in r²SCAN, after its first step), so distances may be a few hundredths of an Å off its own minimum, or still the last one's. One k-point can split bonds that should be equal, by as much as 6% for a soft centre in a narrow gap, and so a splitting of that size doesn't show a real distortion. A guest's move off its site may be false too. Orbitals are Kohn–Sham ones at the supercell's one k-point, which misses the band edges, and count from that functional's own valence-band top with no correction for the cell's charge, so they aren't transition levels. The nearest atoms needn't all be bonded.", "host_band_edges_on_r²SCAN's_structure_with_the_mean_potentials_aligned": {"r²SCAN": {"valence_band_top_eV": 0.0, "conduction_band_bottom_eV": 4.33}, "HSE06": {"valence_band_top_eV": -0.72, "conduction_band_bottom_eV": 4.71}}, "host_static_permittivity_in_r²SCAN_principal_values": [34.2, 39.5, 39.5], "r²SCAN": {"moments_and_shares": "within VASP's atomic spheres", "nearest_atoms_of_the_replaced_atom_Å": {"O": [2.03, 2.03, 2.03, 2.27, 2.28, 2.28]}, "by_charge": {"+3": {"nearest_atoms_Å": {"O": [1.79, 1.79, 1.8, 1.86, 1.86, 1.86]}, "guest_off_its_site_Å": 0.27, "largest_move_of_a_host_atom_Å": 0.37, "the_cell's_moment_μB": 0, "highest_filled_orbital": {"eV": -0.06, "percent_on_the_guest": 0}, "lowest_empty_orbital": {"eV": 4.29, "percent_on_the_guest": 0}}, "+2": {"is_settled": false, "nearest_atoms_Å": {"O": [1.78, 1.79, 1.79, 1.86, 1.86, 1.88]}, "guest_off_its_site_Å": 0.28, "largest_move_of_a_host_atom_Å": 0.37, "percent_of_the_trapped_carrier_on_the_guest": 0}}}, "HSE06": {"moments_and_shares": "Hirshfeld's and Voronoi's, in our DFT code", "nearest_atoms_of_the_replaced_atom_Å": {"O": [2.04, 2.04, 2.05, 2.28, 2.28, 2.29]}, "by_charge": {"+3": {"is_settled": false, "nearest_atoms_Å": {"O": [1.79, 1.79, 1.79, 1.86, 1.86, 1.86]}, "guest_off_its_site_Å": 0.29, "largest_move_of_a_host_atom_Å": 0.39, "the_cell's_moment_μB": 0, "highest_filled_orbital": {"eV": -0.07, "percent_on_the_guest": 0}, "lowest_empty_orbital": {"eV": 5.44, "percent_on_the_guest": 0}}, "+2": {"is_settled": false, "nearest_atoms_Å": {"O": [1.78, 1.79, 1.79, 1.85, 1.85, 1.87]}, "guest_off_its_site_Å": 0.3, "largest_move_of_a_host_atom_Å": 0.39, "the_cell's_moment_μB": 1, "moment_on_the_guest_μB": 0.0, "highest_filled_orbital": {"eV": 4.76, "percent_on_the_guest": 0}, "lowest_empty_orbital": {"eV": 5.49, "percent_on_the_guest": 1}}}}, "DD-RSH-CAM": {"moments_and_shares": "Hirshfeld's and Voronoi's, in our DFT code", "nearest_atoms_of_the_replaced_atom_Å": {"O": [2.06, 2.06, 2.06, 2.28, 2.29, 2.3]}, "by_charge": {"+3": {"nearest_atoms_Å": {"O": [1.78, 1.79, 1.78, 1.85, 1.85, 1.85]}, "guest_off_its_site_Å": 0.3, "largest_move_of_a_host_atom_Å": 0.41, "the_cell's_moment_μB": 0, "highest_filled_orbital": {"eV": -0.05, "percent_on_the_guest": 0}, "lowest_empty_orbital": {"eV": 6.57, "percent_on_the_guest": 0}}, "+2": {"nearest_atoms_Å": {"O": [1.78, 1.79, 1.79, 1.84, 1.84, 1.86]}, "guest_off_its_site_Å": 0.31, "largest_move_of_a_host_atom_Å": 0.41, "the_cell's_moment_μB": 1, "moment_on_the_guest_μB": 0.0, "highest_filled_orbital": {"eV": 5.01, "percent_on_the_guest": 0}, "lowest_empty_orbital": {"eV": 6.62, "percent_on_the_guest": 1}}, "+1": {"nearest_atoms_Å": {"O": [1.75, 1.81, 1.86, 2.54, 2.59, 2.7]}, "guest_off_its_site_Å": 0.4, "largest_move_of_a_host_atom_Å": 0.36, "the_cell's_moment_μB": 0, "highest_filled_orbital": {"eV": 3.96, "percent_on_the_guest": 52}, "lowest_empty_orbital": {"eV": 6.64, "percent_on_the_guest": 0}}}}}, "structure": {"host": {"relaxed_in": "r²SCAN", "relaxed_by": "our DFT code", "cell": {"a": 5.137, "c": 13.801}, "sites": [["Li", "6a", 0, 0, 0], ["Ta", "6a", 0, 0, 0.2171], ["O", "18b", 0.0471, 0.3436, 0.286]], "starting_structure": "a measured one from the Crystallography Open Database"}, "defect_in_r²SCAN": {"supercell_vectors_Å": [[5.137, -8.898, 0.0], [-5.137, -8.898, 0.0], [-5.137, -2.966, -9.201]], "the_16_nearest_atoms_from_the_guest_by_charge_Å": {"+3": [["O", 1.58, -0.04, -0.84], ["O", -0.76, 1.39, -0.84], ["O", -0.83, -1.36, -0.83], ["O", 0.83, 1.15, 1.21], ["O", -1.41, 0.15, 1.21], ["O", 0.58, -1.3, 1.21], ["Ta", 0.0, 0.0, 2.85], ["Ta", 2.66, 1.5, 0.39], ["Ta", -0.03, -3.06, 0.39], ["Ta", -2.63, 1.55, 0.4], ["O", -3.2, 0.11, -0.95], ["O", 1.52, -2.82, -0.95], ["O", 1.69, 2.73, -0.94], ["Ta", 0.05, 2.95, -1.9], ["Ta", 2.53, -1.52, -1.91], ["Ta", -2.58, -1.44, -1.9]], "+2, not settled": [["O", 1.58, -0.03, -0.83], ["O", -0.76, 1.39, -0.84], ["O", -0.83, -1.35, -0.84], ["O", 0.56, -1.29, 1.22], ["O", 0.81, 1.16, 1.22], ["O", -1.44, 0.14, 1.2], ["Ta", 0.0, 0.01, 2.83], ["Ta", 2.67, 1.47, 0.35], ["Ta", -0.03, -3.06, 0.37], ["Ta", -2.64, 1.55, 0.38], ["O", 1.53, -2.8, -0.93], ["O", -3.2, 0.08, -0.95], ["O", 1.69, 2.73, -0.97], ["Ta", 0.04, 2.94, -1.91], ["Li", 2.54, -1.49, 1.94], ["Ta", -2.59, -1.45, -1.91]]}}}, "notes": {"on all the methods": ["Charges from +3 to +1 were calculated, in a supercell of 80 atoms whose images lie 10.3 Å apart. There, at one mean-value k-point, away from Γ, VASP relaxed 19 defect structures with PBEsol, and then, with r²SCAN, the best at each charge that the defect held. A relaxation stops, often at its first step in the second functional, once it is predicted to gain under 4 meV more in the first or 8 meV in the second (16 after its first step), and that gain is counted. One that runs out of steps may have up to 50 meV left. The size correction (after Kumagai and Oba) uses a static permittivity of 34 to 39 by axis. Of the structures in PBEsol, 4 began from random distortions, at a charge of +3. Where PBEsol left other forms near the best there, the lowest few were relaxed in r²SCAN too. Last, two in PBEsol began from the best structure of a nearby charge. That stage found no clearly lower state that is counted.", "Only the nearest neighbours are listed, so longer bonds may be left out.", "Every value leaves out spin–orbit coupling, which in r²SCAN narrows the host's gap by 0.12 eV (3%).", "The host was relaxed with its symmetry kept. On a coarser k-mesh that both codes took, VASP's gap with the supercell's PAW files differs from our DFT code's in HSE06 by −0.098 eV (−1.8%), and in DD-RSH-CAM by −0.198 eV (−3.0%). The conduction-band bottom is set by our DFT code's gap, so depths below it from VASP's cells would change by as much against VASP's own.", "DD-RSH-CAM's share of exact exchange comes from the electronic permittivity in r²SCAN, and wasn't made self-consistent. Fitted to the screening in the random-phase approximation on r²SCAN's bands, its inverse range is 1.42 Å⁻¹.", "The search can still miss a lower structure. In 91 settled defects of a random sample, twelve further random starting structures at each charge that they held lowered the least energy at some Fermi level by over 0.1 eV in 11, in r²SCAN's first supercell. The median of those falls was 0.4 eV (17% of the gap), and the largest 1.9 eV. Counting unstable charges too, 27 of 424 states fell by over 0.1 eV. This record's values include no such further random structures.", "To scale any error here, 0.1 eV is 1.8% of this crystal's gap in HSE06. The tests and other runs of ours that the methods' notes cite mostly used earlier builds of the programs."], "on r²SCAN": ["Aligned by the mean electrostatic potential, HSE06's valence-band top lies 0.72 eV below r²SCAN's, and its conduction-band bottom 0.38 eV above r²SCAN's, whose gap is 4.33 eV with the supercell's settings. Unless it is said below, a deep level stays put while those edges move, so its depth changes by that edge's shift.", "With r²SCAN, VASP also relaxed the states that are stable or nearly so in a larger supercell, of 190 atoms whose images lie 13.7 Å apart, and corrected them likewise. That changed their energies by −0.14 eV at +3 and −0.12 eV at +2 with the electron trapped. The results include those changes, while the structures are the first cell's. Any other charge takes the change of the nearest one that was repeated without a trapped carrier. Counting from the valence-band top, the first cell alone gave (+3/+2) at 4.79 eV; (+2/+1) not settled; (+1/0) not settled. Not all of that is settled. A still larger cell might move the formation energy by up to as much again, either way.", "It isn't known whether the defect can turn negative.", "At a charge of +3, it has 6 O at 1.79 to 1.86 Å, where Li had 6 O at 2.04 to 2.28 Å, and lies 0.3 Å off the site. At a charge of +2 the defect has the localised electron. 36% of its orbital is on one Ta, with 41% in all on four more Ta, up to 5.4 Å away. The first Ta's 6 bonds to O, of 1.96 to 2.02 Å, change by between −0.03 and +0.05 Å.", "At a charge of +1 it or the atoms near it can rearrange, but the best such structure that was found misses being stable by 0.49 eV where it comes nearest: it has 3 O at 1.78 to 1.90 Å, where Li had 6 O at 2.04 to 2.28 Å (of which 3 O are now 2.44 to 2.60 Å away), and lies 0.3 Å off the site.", "The following capture's numbers are only for information, and aren't settled, since the energy of one of its two charges isn't. At a charge of +2 the defect can capture a hole from the valence-band top, which frees 4.80 eV. The atoms then move, by 1.3 amu^½ Å in mass-weighted distance, and give 0.79 eV to phonons, so the emission peaks at 4.01 eV. That relaxation includes its change of +0.15 eV from the first supercell to the larger one in r²SCAN. Of the first supercell's 0.64 eV, 0.47 eV is the correction for the cell's size, mostly for the ions' polarisation beyond it. The motion and its forces are only those within the cell. By the forces that set off that motion, the phonons' mean energy is 86 meV, and so the Huang–Rhys factor is 9.2. That makes the band 0.62 eV wide at half its height in the cold, and 0.64 eV at 300 K. The two states' parabolas cross 5.1 eV up, which is the classical barrier to capture without light. Any error in HSE06's gap passes into these energies.", "These further numbers aren't settled. By r²SCAN's own states, at +3 and +1, without the trapped one, (+3/+1) lies 0.10 eV below the conduction-band bottom.", "At a charge of +2 the electron is loosely trapped. In our tests such ones came out up to 1.1 eV deeper than in HSE06, so that charge's energy and levels aren't settled. Whether a charge more negative than +2 is stable isn't known, since that turns on an energy that this method can't give.", "These numbers aren't settled, and are only for information. With the Fermi level at the valence-band top, the formation energy came out at −6.05 eV at a charge of +2, −0.67 eV or less at +1 and 4.75 eV or less at 0. A bound isn't a run's energy, but that of the next charge with a weakly bound carrier added. A localised carrier's energy is from an orbital of the distorted cell without it, and moves with its band edge from r²SCAN to HSE06. Counted from the valence-band top, the runs put the level (+3/+2) at 4.80 eV.", "O₂ is taken as no richer than at 1000 K and 1 bar, and all else is at 0 K. With the Fermi level less than 3.62 eV above the valence-band top its energy is below zero, so it would form until it had pushed the Fermi level back.", "In such a compound of Ta, HSE06's gap may be too wide as well as too narrow, and the levels' depths err with it. The edges' error also passes into the formation energies of charged states, and of those with a shallow or localised carrier.", "The chemical potentials rest on energies at 0 K in r²SCAN, by our DFT code, of the elements, the host and any competing phases, each relaxed within its symmetry and searched for lower magnetic states in small cells. Those phases were picked from lists of known and predicted crystals by earlier calculations and learned potentials' estimates, so one may have been missed. Unmeasured cells that seem to be only the host with a little of the guest weren't counted."], "on HSE06": ["Our DFT code then relaxed the perfect cell and three of the defect's structures in HSE06, on the same lattice. The perfect cell's atoms moved by up to 0.02 Å, which gained 0.08 eV, and the defect's structures were given the same moves beforehand. The valence-band top and the gap of 5.43 eV are HSE06's by our DFT code for the crystal's own cell, whose atoms were relaxed likewise, but on a k-mesh and with its symmetry kept. That narrowed the gap by 0.01 eV.", "A carrier is widely spread in the hybrid. Such an electron's level is less sure.", "At each structure's end our DFT code searched for a lower electronic state, with the net spin free. The atoms were held in that search, so it can miss a state that is lower only once they have moved. For the states that count it found none more than 0.03 eV lower.", "With r²SCAN, VASP also relaxed the states that are stable or nearly so in a larger supercell, of 190 atoms whose images lie 13.7 Å apart, and corrected them likewise. That changed their energies by −0.14 eV at +3 and −0.12 eV at +2. HSE06 wasn't run in that cell, and its energies at those charges are given the same changes. Any other charge takes the change of the nearest one that was repeated without a trapped carrier. Where its own electron is spread and not trapped, that state takes the change of the one without it.", "As the Fermi level rises through the gap, the defect's charge seems to go from +3 to +2, then +1, then 0. (+3/+2) lies 5.01 eV above the valence-band top and 0.42 eV below the conduction-band bottom. (+2/+1) isn't settled: at a charge of +1, a further electron may well be held like the one before it, but this method can't show by how much. (+1/0) isn't settled: at a charge of +1, a further electron may well be held like the one before it, but this method can't show by how much. It isn't known whether the defect can turn negative.", "Counting from the valence-band top, the study from r²SCAN's energies, in HSE06's gap of 5.44 eV on r²SCAN's structure, has (+3/+2) at 4.80 eV; (+2/+1) not settled; (+1/0) not settled. That study's energy at a charge of +2 isn't plain r²SCAN's, whose self-interaction tends to spread a carrier. The trapped electron's energy is taken from its orbital, as calculated in the same structure without that carrier. Not all of that study's levels are settled.", "At a charge of +3, it has 6 O at 1.79 to 1.86 Å, where Li had 6 O at 2.05 to 2.29 Å, and lies 0.3 Å off the site. At a charge of +2, with one unpaired electron and 56% of the atoms' spin on two Ta, it has 6 O at 1.78 to 1.87 Å, where Li had 6 O at 2.05 to 2.29 Å, and lies 0.3 Å off the site.", "At a charge of +1 it can rearrange, but the best such structure that was found misses being stable by 0.30 eV where it comes nearest: it has 3 O at 1.78 to 1.91 Å, where Li had 6 O at 2.05 to 2.29 Å (of which 3 O are now 2.48 to 2.63 Å away), and lies 0.4 Å off the site.", "The defect's own relaxation in HSE06 gained 0.02 eV at +3, 0.03 eV at +2 and 0.02 eV at +1. At a charge of +2 a carrier has a wide orbital, which in so small a cell gains up to 0.16 eV too much by exchange with itself, so it may be bound that much less. With self-interaction taken out, the study in r²SCAN traps an electron 0.63 eV from the conduction-band bottom, at a charge of +2. Methods can differ by half an eV or more on such a carrier, even on one structure.", "The following capture's numbers are only for information, and aren't settled, since a carrier has a wide orbital, which so small a cell confines. At a charge of +2 the defect can capture a hole from the valence-band top, which frees 5.01 eV. The atoms then move, by 1.2 amu^½ Å in mass-weighted distance, and give 0.45 eV to phonons, so the emission peaks at 4.55 eV. Of that relaxation, 0.24 eV is the correction for the cell's size, mostly for the ions' polarisation beyond it. The motion and its forces are only those within the cell. By the forces that set off that motion, the phonons' mean energy is 89 meV, and so the Huang–Rhys factor is 5.1. That makes the band 0.47 eV wide at half its height in the cold, and 0.49 eV at 300 K. The two states' parabolas cross 11.4 eV up, which is the classical barrier to capture without light. Any error in HSE06's gap passes into these energies.", "These further numbers aren't settled. By HSE06's own states, at +3, +2 and +1, (+2/+1) lies 0.24 eV inside the conduction band. The energy of so spread an electron depends on the cell. At its one k-point, the perfect crystal's lowest empty level lies 0.20 eV above the conduction-band bottom, and the electron gains up to 0.16 eV by exchange with itself.", "In such a compound of Ta, HSE06's gap may be too wide as well as too narrow, and the levels' depths err with it."], "on DD-RSH-CAM": ["Our DFT code then relaxed the perfect cell and three of the defect's structures in DD-RSH-CAM, on the same lattice. The perfect cell's atoms moved by up to 0.04 Å, which gained 0.30 eV, and the defect's structures were given the same moves beforehand. The valence-band top and the gap of 6.54 eV are DD-RSH-CAM's by our DFT code for the crystal's own cell, whose atoms were relaxed likewise, but on a k-mesh and with its symmetry kept. That narrowed the gap by 0.01 eV. DD-RSH-CAM's share of exact exchange falls from 100% at short range to 22% at long range, which is the inverse of the crystal's electronic permittivity, and is half way between at 0.3 Å. Where a band edge is made of d levels whose shell isn't full, DD-RSH-CAM's gap can be far too wide: by 1 to 3 eV in the monoxides from MnO to NiO (Liu et al., 2020, J. Phys.: Condens. Matter 32, 015502). In our tests it is 0.7 eV too wide in TiO₂, whose shell is empty, and in LiCoO₂, whose cobalt has no moment, it is 6.5 eV where HSE06 gives 4.2.", "At each structure's end our DFT code searched for a lower electronic state, with the net spin free. The atoms were held in that search, so it can miss a state that is lower only once they have moved. For the states that count it found none more than 0.03 eV lower.", "With r²SCAN, VASP also relaxed the states that are stable or nearly so in a larger supercell, of 190 atoms whose images lie 13.7 Å apart, and corrected them likewise. That changed their energies by −0.14 eV at +3 and −0.12 eV at +2. DD-RSH-CAM wasn't run in that cell, and its energies at those charges are given the same changes. Any other charge takes the change of the nearest one that was repeated without a trapped carrier. Where its own electron is spread and not trapped, that state takes the change of the one without it.", "As the Fermi level rises through the gap, the defect's charge goes from +3 to +2, then +1, then 0. (+3/+2) lies 5.82 eV above the valence-band top and 0.72 eV below the conduction-band bottom. (+2/+1) lies 6.34 eV above the valence-band top and 0.20 eV below the conduction-band bottom. (+1/0) isn't settled: at a charge of 0, its electron might trap itself in so polar a crystal, and no distortion that would trap it was calculated. It isn't known whether the defect can turn negative.", "Counting from the valence-band top, the study from r²SCAN's energies, in HSE06's gap of 5.4 eV, has (+3/+2) at 4.80 eV; (+2/+1) not settled; (+1/0) not settled. That puts (+3/+2) 0.63 eV below HSE06's conduction-band bottom. That study's energy at a charge of +2 isn't plain r²SCAN's, whose self-interaction tends to spread a carrier. The trapped electron's energy is taken from its orbital, as calculated in the same structure without that carrier. Not all of that study's levels are settled.", "At a charge of +3, it has 6 O at 1.78 to 1.85 Å, where Li had 6 O at 2.06 to 2.29 Å, and lies 0.3 Å off the site. At a charge of +2, with one unpaired electron and 55% of the atoms' spin on one Ta, it has 6 O at 1.78 to 1.86 Å, where Li had 6 O at 2.06 to 2.29 Å, and lies 0.3 Å off the site. At a charge of +1, it has 3 O at 1.75 to 1.86 Å, where Li had 6 O at 2.06 to 2.29 Å (of which 3 O are now 2.54 to 2.70 Å away), and lies 0.4 Å off the site.", "The defect's own relaxation in DD-RSH-CAM gained 0.10 eV at +3, 0.13 eV at +2 and 0.08 eV at +1. With self-interaction taken out, the study in r²SCAN traps an electron 0.63 eV from the conduction-band bottom, at a charge of +2. Methods can differ by half an eV or more on such a carrier, even on one structure.", "At a charge of +2 the defect can capture a hole from the valence-band top, which frees 5.82 eV. The atoms then move, by 1.3 amu^½ Å in mass-weighted distance, and give 0.63 eV to phonons, so the emission peaks at 5.19 eV. Of that relaxation, 0.26 eV is the correction for the cell's size, mostly for the ions' polarisation beyond it. The motion and its forces are only those within the cell. By the forces that set off that motion, the phonons' mean energy is 97 meV, and so the Huang–Rhys factor is 6.5. That makes the band 0.58 eV wide at half its height in the cold, and 0.60 eV at 300 K. The two states' parabolas cross 10.7 eV up, which is the classical barrier to capture without light. Any error in DD-RSH-CAM's gap passes into these energies. Stiff modes rule the phonons' mean energy, so the Huang–Rhys factor is a lower bound. This hybrid's light, as it's calculated here, wasn't checked against measurement."]}, "run_times": ["HSE06 single point, with a search for lower states, in our DFT code, 2 runs (80 atoms): 152 to 482 s each on 8 vCPUs (AMD EPYC).", "HSE06 relaxation, with a search for lower states, in our DFT code, 4 runs (80 atoms): 239 to 3,027 s each on 8 vCPUs (AMD EPYC, Intel Xeon).", "HSE06 band edges of the host in our DFT code (10 atoms): 16 s on 16 vCPUs (AMD EPYC).", "HSE06 relaxation of the host's own cell in our DFT code (10 atoms): 72 s on 8 vCPUs (Intel Xeon).", "HSE06 band edges of the host in our DFT code (10 atoms): 183 s on 8 vCPUs (Intel Xeon).", "DD-RSH-CAM single point, with a search for lower states, in our DFT code, 2 runs (80 atoms): 613 to 667 s each on 8 vCPUs (AMD EPYC, Intel Xeon).", "DD-RSH-CAM relaxation, with a search for lower states, in our DFT code, 4 runs (80 atoms): 610 to 2,418 s each on 8 vCPUs (AMD EPYC).", "DD-RSH-CAM band edges of the host in our DFT code (10 atoms): 32 s on 16 vCPUs (AMD EPYC).", "DD-RSH-CAM relaxation of the host's own cell in our DFT code (10 atoms): 115 s on 8 vCPUs (AMD EPYC).", "DD-RSH-CAM band edges of the host in our DFT code (10 atoms): 120 s on 8 vCPUs (AMD EPYC).", "HSE06 single point of a reference in our DFT code, 2 runs (1 to 2 atoms): 10 to 11 s each on 8 vCPUs (AMD EPYC).", "r²SCAN single point, with a search for lower states, in our DFT code, 3 runs (80 atoms): 50 to 76 s each on 8 vCPUs (AMD EPYC, Intel Xeon).", "r²SCAN single point of a reference in our DFT code, 2 runs (1 to 2 atoms): 3 s each on 8 vCPUs (AMD EPYC)."]}